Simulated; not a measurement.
{"formula": "CaGa2Se4", "space_group": "Fddd", "property": "orbital make-up of the electronic states", "method": {"name": "r²SCAN, with Löwdin's projections of the states", "program": "our DFT code", "known_error": "In our tests on 61 crystals, our DFT code and VASP agreed within 0.05 eV on a centre and 1 point on a share nine times in ten, but another choice of orbitals often changes a share by 10 to 60% of itself, and typically moves a centre by 0.1 eV, or by 0.3 for an early metal's d and 0.7 for a metal's p."}, "notes": ["Our DFT code projects the states on free atoms' orbitals, made orthogonal by Löwdin's method, and our own script averages over energy, so counts and shares are approximate.", "A shell's centre is the mean energy of the middle 80% of its filled states, over all its element's atoms, and its marks are the means around their 10% and 90% points. Its count includes its share of the bonds, so a formally empty shell has one too.", "Energies are from the valence-band top, and states are counted down to −17 eV. A shell may have gaps between its marks, so its centre is a mean and needn't be a level. Weight in a distant band can pull a mark far out, and the centre too.", "The shares of the highest filled and the lowest empty state are means over any states that are degenerate with them. Those within 0.3 eV can differ, since a flatter band nearby can outweigh that state.", "The rest of the states lies in shells that aren't named, such as most elements' outer s, or in no orbital, as between the atoms. Most metals' empty p shells aren't projected on, so their neighbours' counts and shares take in part of that weight.", "The empty d shell of Ca is projected on for the shares, and not for the counts.", "The d shell of Ca is wide enough to take in part of the neighbours' states, so its weight in the filled states can be too high.", "These states are calculated without spin–orbit coupling, which would split Se 4p.", "The remaining notes are on the crystal's structure and ground state.", "The gap in r²SCAN is typically 20 to 30% too narrow, by our tests."], "structure": {"origin_choice": 2, "cell": {"a": 12.737, "b": 21.107, "c": 21.213}, "sites": [["Ca", "8a", 0.125, 0.125, 0.125], ["Ca", "8b", 0.125, 0.125, 0.625], ["Ca", "16g", 0.125, 0.125, 0.3729], ["Ga", "32h", 0.0848, 0.3044, 0.2497], ["Ga", "32h", 0.1237, 0.2612, 0.7506], ["Se", "32h", 0.0021, 0.0932, 0.2486], ["Se", "32h", 0.016, 0.083, 0.7514], ["Se", "32h", -0.0016, 0.2502, 0.1631], ["Se", "32h", 0.0016, 0.2501, 0.6636]], "relaxed_in": "r²SCAN", "starting_structure": "a measured one from the Crystallography Open Database"}, "values": {"filled_shells": {"Ga 4s": {"electrons_per_atom": 1.0, "centre_eV": -6.76, "lower_mark_eV": -13.1, "upper_mark_eV": -3.8}, "Ga 4p": {"electrons_per_atom": 1.7, "centre_eV": null, "lower_mark_eV": null, "upper_mark_eV": -1.3}, "Se 4p": {"electrons_per_atom": 4.7, "centre_eV": -1.97, "lower_mark_eV": -4.8, "upper_mark_eV": -0.5}}, "shares_within_0.3_eV_of_the_valence_band_top_percent": {"Se 4p": 93, "Ga 4p": 2, "Ca 3d": 2, "the rest": 2}, "shares_within_0.3_eV_of_the_conduction_band_bottom_percent": {"Ga 4s": 38, "Se 4p": 30, "Ca 3d": 13, "Ga 4p": 9, "the rest": 9}, "shares_of_the_highest_filled_state_percent": {"Se 4p": 95, "Ca 3d": 2, "Ga 4p": 1, "the rest": 2}, "shares_of_the_lowest_empty_state_percent": {"Ga 4s": 40, "Se 4p": 23, "Ca 3d": 22, "Ga 4p": 8, "the rest": 7}}, "ground_state": {"method": "r²SCAN", "program": "our DFT code", "energy_above_hull_meV_per_atom": 0, "magnetic_order": "none"}, "notes_on_the_results": {"notes": ["Part of Ga 4p lies far down, among the s bands, which pull its lower mark down to −12.5 eV, and can pull its centre too, which comes out at −5.44 eV, so neither is given as a value.", "The remaining notes are on the crystal's structure and ground state.", "An estimate puts this formula's other structure higher. It rests on a stored DFT result in our DFT code's r²SCAN+rVV10, shifted by a fit to the scale of our DFT code's r²SCAN. Only the shift depends on a structure that a learned potential relaxed."]}, "run_times": {"this_property": ["Our DFT code, r²SCAN single point with density of states, 2 runs (56 atoms, 3×3×3 k-mesh, 6×6×6 k-mesh for the density of states): 9.3 to 9.8 min each on 16 vCPUs (AMD EPYC).", "Of these, the runs added for the analysis of the shells (methods run: r²SCAN) used 2.6 vCPU-hours.", "Of these, the runs added for the analysis of the band edges (methods run: r²SCAN) used 2.5 vCPU-hours.", "A calculation may also rest on runs that weren't added for it."]}}